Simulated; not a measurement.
{"formula": "LaCo4Al", "space_group": "Cmmm", "property": "magnetic ground state among collinear orders", "method": {"name": "r²SCAN", "program": "dft", "known_error": "On metals of V to Ni other than oxides and halides in our tests, it told rightly whether a magnet has a net moment or is an antiferromagnet in 82 of 96, made strong magnets' net moments 14% too large on average, and gave moments to 13 of 22 that have no magnetic order. Its competing phases and elements may have used any of our builds. Put on one zero, their energies agreed within 0.13 meV per atom in nine of ten, but about one magnetic run in fifty ended in another state."}, "notes": ["The moments are spins alone, and a site's is that within a sphere whose radius is about 0.4 of its atom's shortest bond.", "A label such as Co1 counts that element's sites, in the structure's order.", "r²SCAN puts the magnetic metals Cr, Fe and Co too low in energy beside many of their compounds, so one that has been made can seem unstable, most of all where that element is among its competing phases.", "Plain r²SCAN's moments in the antiferromagnetic metals that we tested were about right where the measured ones are large, but 1 to 2 μB too high where those are about 2 μB or less. Plain r²SCAN also gives moments, small or large, to many metals that have no magnetic order."], "caution": "Some of these results are doubtful; see the notes after them.", "values": {"magnetic_order": "antiferromagnetic", "kind_of_order_is_decided_in_this_method": true, "net_moment_μB_per_formula_unit": 0.0, "site_moments_μB": {"Co1": [1.84, -1.84], "Co2": [1.77, -1.77]}, "list_of_orders": [{"order": "the ground state's order (spins opposed in none of the Co1–Co2 pairs at 2.41 Å, all of the Co2–Co2 pairs at 3.59 Å and none of the Co1–Co1 pairs at 3.98 Å)", "energy_meV_per_magnetic_atom": -32}, {"order": "parallel spins", "energy_meV_per_magnetic_atom": 0}, {"order": "spins opposed in half of the Co1–Co2 pairs at 2.41 Å, all of the Co2–Co2 pairs at 3.59 Å and all of the Co1–Co1 pairs at 3.98 Å", "energy_meV_per_magnetic_atom": 120}, {"order": "spins opposed in all of the Co1–Co2 pairs at 2.41 Å, none of the Co2–Co2 pairs at 3.59 Å and none of the Co1–Co1 pairs at 3.98 Å (1.0 to 1.4 μB on Co)", "energy_meV_per_magnetic_atom": 301}]}, "structure": {"cell": {"a": 5.076, "b": 9.222, "c": 3.975}, "sites": [["La", "2a", 0, 0, 0], ["Co", "4f", 0.25, 0.25, 0.5], ["Co", "4i", 0, 0.3068, 0], ["Al", "2c", 0.5, 0, 0.5]], "relaxed_in": "r²SCAN", "starting_structure": "a guess, made by putting other elements into another crystal's structure, and relaxing or resizing it with learned potentials"}, "ground_state": {"method": "r²SCAN", "program": "dft", "energy_above_hull_meV_per_atom": 71}, "notes_on_the_results": {"notes": ["By their coarse meshes of k-points, the list's energies can be several meV off.", "Learned potentials relaxed some other structures of this formula and put them higher, and DFT didn't calculate them, so one may still be lower.", "Spins are parallel out to 2.75 Å, and opposed in all of the Co2–Co2 pairs at 3.56 Å and in none of the Co1–Co1 pairs at 3.98 Å. The spins form alternating (010) layers, 4.6 Å apart.", "This is the lowest state found from 17 collinear starts. The list's distances and energies, per Co, are from rougher runs with fewer k-points, on the structure relaxed from parallel spins. With the two compared states relaxed and with the full k-points, this state lies 31 meV per Co below parallel spins. The list leaves out further states, from +136 up."]}}